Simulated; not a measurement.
{"property": "adsorption energy", "adsorbate": "H2Se", "adsorbate_name": "hydrogen selenide", "adsorbate_formula": "H2Se", "surface": "Ir(111), with a quarter layer of O in fcc hollows (2×2)", "series": ["Adsorption of the hydrides of Ge, As, Se and Br on Ir(111), with a quarter layer of O in fcc hollows (2×2), changing the element", "Adsorption of the hydrides of group 16 on Ir(111), with a quarter layer of O in fcc hollows (2×2), changing the element"], "definition": "The energy of the slab with one adsorbate, less those of the relaxed clean slab and the free adsorbate, so that a negative one means binding. It has no zero-point, thermal or spin–orbit term.", "method": "Plane-wave PAW DFT, with a dipole correction and Gaussian smearing of 0.2 eV, extrapolated to none. r²SCAN+rVV10 relaxed the slabs at a cutoff of 570 eV with a shifted 2×2 mesh, and their energies are single points with a shifted 3×3 mesh. rev-vdW-DF2, vdW-DF2 and RPBE each relaxed the lowest structure and its references again, with no search of its own (so a looser form may be lower in it) and with the slab scaled to its own lattice, at 510 eV (570 for vdW-DF2). The free adsorbate is in a box, at Γ with 0.01 eV of smearing. The DFT code's cutoffs are the middle of a smooth edge, and its single points have its search for lower electronic states. The slab's runs have no spin.", "slab": "The slab was cut from the bulk crystal, with 4 atomic layers. The lowest 2 are held at the bulk's places. Its cell has 64 Ir and 4 O, and one adsorbate on one side, which is 0.98 per nm².", "search": "The learned potential PET-MAD with D3 and another learned potential proposed poses from 208 starts and 24 further moves. DFT took a few steps in 8 trials, and went on to relax 3. The search was for the whole molecule, and didn't look for its reactions, whose products may lie much lower. Starts were put in contact, so a barrier may lie between the gas and a structure here.", "known_errors": "This sort of face wasn't checked against measurements. On others r²SCAN+rVV10 mostly bound small adsorbates too strongly, with mean errors of 23% for atoms, radicals and CO on bare metals, 31% for other molecules there and 41% on bare conducting compounds. Against the RPA on its own structures, on Cu, Ru, Mo and TiN, r²SCAN+rVV10 bound molecules more strongly by 0.42 eV on average (44%, in 38 cases), and atoms and radicals by 0.45 eV (12%, in 17). rev-vdW-DF2 did so by 21% and 13%. In 70 random cases, two searches that were at least as thorough as this one differed by over 0.05 eV in five (by up to 1.2 eV, or about 50%), and in a sixth only one of them found a minimum with the molecule whole. So a lower structure is missed in a few per cent or more. In 25 cases, 1.3 to 2 times the area moved the energy by 0.02 eV on average (1%), and 0.19 at most. On ten metallic faces two more held layers moved CO's and O's energies by 0.06 eV on average (2%), and by 0.13 at most. ", "adsorption_energy_eV": {"r²SCAN+rVV10": -1.55, "rev-vdW-DF2": -1.38, "vdW-DF2": -0.91, "RPBE": -0.7}, "agreement": "The 4 functionals agree on the sign. They span 0.85 eV, or 55% of r²SCAN+rVV10's value.", "log10_of_the_desorption_rate_per_s": {"about": "Only an estimate, which takes the binding energy for the barrier. Its prefactor of 1e15 per second is assumed, and could be off by two or three powers of ten. Each 0.1 eV of error in the energy is about another, and r²SCAN+rVV10 mostly binds too strongly, so the true rate is probably higher, and may lie outside the range. A reaction may come first.", "150 °C": {"r²SCAN+rVV10": -3, "range_over_the_functionals": [-3, 7]}, "300 °C": {"r²SCAN+rVV10": 1, "range_over_the_functionals": [1, 9]}}, "in_r²SCAN+rVV10": {"geometry": {"about": "A bond here is a distance within 0.4 Å of the sum of two covalent radii, or 0.3 Å with H.", "binding": "Its Se is bonded to 1 Ir of the surface.", "bonds_to_the_surface": {"adsorbate Se (which had bonds to 2 H) to surface Ir": {"ang": [2.46], "bond_index_ICOBI": [0.48]}}, "height_of_its_lowest_Se_over_the_outermost_O_ang": 1.26, "its_most_changed_bonds_free_and_adsorbed_ang": {"Se–H": [[1.463, 1.482], [1.463, 1.481]]}, "angles_free_and_adsorbed_deg": {"at its bonded Se": [[90.7], [91.0]]}, "largest_move_in_the_slab_but_for_H_ang": {"Ir": 0.09}, "shortest_distance_to_its_periodic_images_ang": 8.73}, "parts_of_the_energy_eV": {"straining_the_slab": 0.09, "straining_the_adsorbate": 0.01, "joining_the_two_in_those_shapes": -1.65}, "rVV10's_term_within_the_whole_eV": -0.31, "bader_charges_e": {"net_on_the_adsorbate's_atoms": 0.34, "at_its_closest_bonds_before_and_after": {"adsorbate Se (which had bonds to 2 H)": [0.15, 0.38], "surface Ir": [-0.06, -0.05]}}, "dipole_of_the_free_adsorbate_debye": 0.66, "work_function_clean_and_covered_eV": [5.76, 4.97], "d_band_centre_of_the_clean_site_from_the_fermi_level_eV": {"Ir": -2.27}, "vibrations": {"about": "Harmonic and unscaled. The slab is fixed but for atoms bonded to the adsorbate (unless 6.5 or more times as heavy as their partner), so some modes are partly the slab's. The zero-point change is with all of it fixed. The adsorbed list has only modes with over 12% of their kinetic energy on the adsorbate. Modes against the surface are rough, and those under 100 cm⁻¹ aren't listed.", "free_per_cm": [2440, 2426, 1061], "adsorbed_per_cm": [2299, 2294, 1027, 624, 596, 194, 154, 104], "change_of_zero_point_energy_on_adsorption_eV": 0.08}, "structure": {"about": "In Å, from the slab's nearest atom, with z along the outward normal.", "cell_ang": [[10.844, 0.0, 0.0], [-5.422, 9.391, 0.0], [0.0, 0.0, 25.0]], "adsorbate": ["Se 0.09 3.18 1.26", "H -1.30 3.58 1.58", "H -0.22 1.77 1.57"], "nearest_atoms_of_the_slab": ["O 0.00 0.00 0.00", "O -2.71 4.69 0.00", "Ir 0.00 3.13 -1.20", "Ir -2.73 3.06 -1.23", "Ir -1.42 0.80 -1.23", "O 2.72 4.70 -0.01", "Ir 1.42 0.80 -1.23", "Ir -1.30 5.52 -1.23", "Ir 1.31 5.53 -1.23", "Ir 2.73 3.06 -1.23"]}}, "as_the_other_functionals_relaxed_it": {"rev-vdW-DF2": {"lattice_longer_by_percent": 0.6, "bond_from_its_Se_to_Ir_ang": 2.48}, "vdW-DF2": {"lattice_longer_by_percent": 4.0, "bond_from_its_Se_to_Ir_ang": 2.61}, "RPBE": {"lattice_longer_by_percent": 1.4, "bond_from_its_Se_to_Ir_ang": 2.52}}, "orbital_levels_from_the_vacuum_eV": {"about": "An empty level within 1.2 eV of the vacuum is left out.", "r²SCAN+rVV10": {"free_adsorbate": {"highest_filled": -6.19}}}, "runs_below": "They are those on the slab with its adsorbate, and any that ran out of memory. The references' had like inputs, and are left out with their warnings. The first steps were stopped after six on purpose, which the DFT code can call a failure.", "run_times": ["relaxations with a learned potential, and not DFT (71 atoms): 15 s on one shared H100.", "search for poses with the learned potential PET-MAD-S 1.6.0 and D3 (71 atoms): 462 s on 16 vCPUs (AMD EPYC).", "r²SCAN+rVV10 first steps from several poses in the DFT code, 2 runs (71 atoms): 663 to 1,254 s each on 8 vCPUs (AMD EPYC, Intel Xeon).", "r²SCAN+rVV10 relaxation, 2 runs (71 atoms): 212 to 253 s each on 8 vCPUs (AMD EPYC).", "r²SCAN+rVV10 forces at displaced structures, for vibrations, in the DFT code (71 atoms): 1,628 s on 8 vCPUs (AMD EPYC).", "r²SCAN+rVV10 single point (71 atoms): 677 s on 8 vCPUs (AMD EPYC).", "rev-vdW-DF2 relaxation (71 atoms): 399 s on 8 vCPUs (Intel Xeon).", "rev-vdW-DF2 single point (71 atoms): 153 s on 8 vCPUs (AMD EPYC).", "vdW-DF2 relaxation (71 atoms): 273 s on 8 vCPUs (Intel Xeon).", "vdW-DF2 single point (71 atoms): 128 s on 8 vCPUs (AMD EPYC).", "RPBE relaxation (71 atoms): 91 s on 8 vCPUs (AMD EPYC).", "RPBE single point (71 atoms): 209 s on 8 vCPUs (Intel Xeon)."]}